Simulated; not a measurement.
{"formula": "BiW2O2Cl8", "space_group": "P-1", "property": "electric field gradients and quadrupole couplings", "method": {"name": "r²SCAN+U+rVV10 (U = 3 eV on W)", "program": "dft", "known_error": "In our tests on 74 crystals, none a known magnet or with a U, 83 quadrupole couplings lay typically 10% from the measured ones, but small ones can be far off, and in four salts with nearly degenerate d orbitals Fe's Mössbauer splittings were mostly 1.6 to 3 times too large."}, "notes": ["The gradients are for atoms at rest. Vzz is the tensor's principal value of largest size. A coupling is the size of eQVzz/h, for the isotope's tabulated quadrupole moment Q (Stone, IAEA, INDC(NDS)-0833, 2021, and for Bi arXiv:2503.19488). A site's number counts its element's sites in the structure's order. The gradients are calculated with harder PAW data than usual, which can change the gradients at elements other than Bi by about a tenth.", "Spin–orbit coupling is left out, which can move the gradients at and beside Bi and W. In our tests it moved some heavy elements' by next to nothing, and Bi's in Bi₂Se₃ by over half.", "The gradients are those of the magnetic state, whose order, uneven filling of the orbitals or slight distortion can give a site a gradient or an asymmetry that the structure's symmetry forbids. Where it makes a site's atoms differ, the largest is given. An NQR line leaves out the hyperfine field of that order, which would split it.", "The remaining notes are on the crystal's structure and ground state.", "The magnetic orders were compared without spin–orbit coupling, which is strong on W, and can change which is lowest.", "r²SCAN+U+rVV10 can choose the wrong magnetic order, or give one to a crystal that really has none."], "caution": "Some of these results are doubtful; see the notes after them.", "structure": {"cell": {"a": 7.562, "b": 8.22, "c": 10.463, "alpha": 94.67, "beta": 79.5, "gamma": 88.83}, "sites": [["Bi", "2i", 0.1363, 0.3235, 0.0741], ["W", "2i", 0.2163, 0.8864, 0.6425], ["W", "2i", 0.2847, 0.1008, 0.3565], ["O", "2i", 0.0248, 0.1031, 0.3681], ["O", "2i", 0.4617, 0.8941, 0.6359], ["Cl", "2i", 0.0924, 0.6406, 0.1043], ["Cl", "2i", 0.1524, 0.9667, 0.8672], ["Cl", "2i", 0.2051, 0.6119, 0.6877], ["Cl", "2i", 0.2248, 0.1827, 0.592], ["Cl", "2i", 0.2884, 0.3817, 0.2988], ["Cl", "2i", 0.2817, 0.8102, 0.4049], ["Cl", "2i", 0.3316, 0.0188, 0.1341], ["Cl", "2i", 0.4006, 0.347, 0.9037]], "relaxed_in": "r²SCAN+U+rVV10 (U = 3 eV on W)", "starting_structure": "a calculated one from the Alexandria database"}, "values": {"sites": {"Bi": {"Vzz_1e21_V_per_m2": -48.1, "asymmetry": 0.31, "Vzz_axis": "at 13° to its shortest bond (to Cl)", "isotope": "209Bi", "quadrupole_coupling_size_MHz": 491, "highest_NQR_line_MHz": 81.2}, "W1": {"Vzz_1e21_V_per_m2": -55.3, "asymmetry": 0.16}, "W2": {"Vzz_1e21_V_per_m2": -33.4, "asymmetry": 0.88}, "O1": {"Vzz_1e21_V_per_m2": -1.55, "asymmetry": 0.85, "isotope": "17O", "quadrupole_coupling_size_MHz": 0.959, "highest_NQR_line_MHz": 0.26}, "O2": {"Vzz_1e21_V_per_m2": -1.36, "asymmetry": 0.8, "isotope": "17O", "quadrupole_coupling_size_MHz": 0.839, "highest_NQR_line_MHz": 0.23}, "Cl1": {"Vzz_1e21_V_per_m2": -12.9, "asymmetry": 0.72, "isotope": "35Cl", "quadrupole_coupling_size_MHz": 25.4, "highest_NQR_line_MHz": 13.7}, "Cl2": {"Vzz_1e21_V_per_m2": 13.2, "asymmetry": 0.33, "isotope": "35Cl", "quadrupole_coupling_size_MHz": 26.1, "highest_NQR_line_MHz": 13.3}, "Cl3": {"Vzz_1e21_V_per_m2": 14.7, "asymmetry": 0.37, "isotope": "35Cl", "quadrupole_coupling_size_MHz": 29.0, "highest_NQR_line_MHz": 14.8}, "Cl4": {"Vzz_1e21_V_per_m2": -12.5, "asymmetry": 0.26, "isotope": "35Cl", "quadrupole_coupling_size_MHz": 24.6, "highest_NQR_line_MHz": 12.5}, "Cl5": {"Vzz_1e21_V_per_m2": -12.9, "asymmetry": 0.7, "isotope": "35Cl", "quadrupole_coupling_size_MHz": 25.4, "highest_NQR_line_MHz": 13.7}, "Cl6": {"Vzz_1e21_V_per_m2": -13.6, "asymmetry": 0.26, "isotope": "35Cl", "quadrupole_coupling_size_MHz": 26.8, "highest_NQR_line_MHz": 13.6}, "Cl7": {"Vzz_1e21_V_per_m2": 10.4, "asymmetry": 0.66, "isotope": "35Cl", "quadrupole_coupling_size_MHz": 20.5, "highest_NQR_line_MHz": 11.0}, "Cl8": {"Vzz_1e21_V_per_m2": 18.7, "asymmetry": 0.1, "isotope": "35Cl", "quadrupole_coupling_size_MHz": 36.9, "highest_NQR_line_MHz": 18.5}}}, "ground_state": {"method": "r²SCAN+U+rVV10", "program": "dft", "energy_above_hull_meV_per_atom": 22, "magnetic_order": "antiferromagnetic"}, "notes_on_the_results": {"notes": ["By Löwdin's projections, Bi's p orbital along the axis of Vzz holds 0.67 electrons, and the two across it 0.59 each on average. These counts move charge from anions to cations, so they compare only between sites with like neighbours, and to about 0.03 electron. In our tests an imbalance of under 0.2 electron followed the gradient poorly.", "Where the asymmetry is near 1, Vzz's sign and axis say little.", "The remaining notes are on the crystal's structure and ground state.", "The electrons with a U may settle in several states, and this is the lowest that a search found in this cell.", "A U works against bonds between atoms of Mo or W, and favours moments in their place. In this crystal, atoms of Mo or W have moments, and their polyhedra share edges or faces. Not all such neighbours really bond. But if these do, their moments, their couplings and the gap may be false, and a form with shorter bonds may be more stable. An oxide may also seem much more stable than it is: of 36 with such moments, the U lowered the energy above the hull in 28, and by over 100 meV per atom in 11.", "The gap in r²SCAN+U+rVV10 may be too narrow, but a U on Mo or W can also open a gap in a crystal that is really a metal."]}, "run_times": {"this_property": ["r²SCAN+U+rVV10 single point with electric field gradients (26 atoms, 72 k-points, spin-polarised, 800 eV cutoff): 25 min on 16 vCPUs (Intel Xeon).", "r²SCAN+U+rVV10 single point (26 atoms, 72 k-points, spin-polarised): 1.8 min on 16 vCPUs (AMD EPYC).", "Together these used 7.0 vCPU-hours."]}}